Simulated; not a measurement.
{"formula": "Na2PbRh2O6", "space_group": "C2/m", "property": "orbital make-up of the electronic states", "method": {"name": "r²SCAN, with Löwdin's projections of the states", "program": "our DFT code", "known_error": "In our tests on 61 crystals, our DFT code and VASP agreed within 0.05 eV on a centre and 1 point on a share nine times in ten, but another choice of orbitals often changes a share by 10 to 60% of itself, and typically moves a centre by 0.1 eV, or by 0.3 for an early metal's d and 0.7 for a metal's p."}, "notes": ["Our DFT code projects the states on free atoms' orbitals, made orthogonal by Löwdin's method, and our own script averages over energy, so counts and shares are approximate.", "A shell's centre is the mean energy of the middle 80% of its filled states, over all its element's atoms, and its marks are the means around their 10% and 90% points. Its count includes its share of the bonds, so a formally empty shell has one too.", "What a shell has below the lowest energy that is counted, as in the 2s bands of N, O and F, is left out, so its count can be short.", "Energies are from the valence-band top, and states are counted down to −12 eV, or −17 for Pb 6s. A shell may have gaps between its marks, so its centre is a mean and needn't be a level. Weight in a distant band can pull a mark far out, and the centre too.", "The shares of the highest filled and the lowest empty state are means over any states that are degenerate with them. Those within 0.3 eV can differ, since a flatter band nearby can outweigh that state.", "The rest of the states lies in shells that aren't named, such as most elements' outer s, or in no orbital, as between the atoms. Most metals' empty p shells aren't projected on, so their neighbours' counts and shares take in part of that weight.", "These states are calculated without spin–orbit coupling, which would split Pb 6p.", "The remaining notes are on the crystal's structure and ground state.", "In our tests on compounds of Rh, Ir, Pd, Pt or Au with oxygen or a halogen, the gap in r²SCAN was typically 30 to 50% narrower than HSE06's, which may itself be too wide."], "values": {"filled_shells": {"Pb 6s": {"electrons_per_atom": 1.2, "centre_eV": -7.0, "lower_mark_eV": -8.5, "upper_mark_eV": -1.1}, "Pb 6p": {"electrons_per_atom": 0.9, "centre_eV": -4.94, "lower_mark_eV": -6.1, "upper_mark_eV": -2.1}, "Rh 4d": {"electrons_per_atom": 7.3, "centre_eV": -2.17, "lower_mark_eV": -5.6, "upper_mark_eV": -0.2}, "O 2p": {"electrons_per_atom": 4.9, "centre_eV": -3.75, "lower_mark_eV": -5.8, "upper_mark_eV": -1.4}}, "shares_within_0.3_eV_of_the_valence_band_top_percent": {"Rh 4d": 67, "O 2p": 30, "Pb 6p": 1, "the rest": 2}, "shares_within_0.3_eV_of_the_conduction_band_bottom_percent": {"O 2p": 44, "Pb 6s": 17, "Rh 4d": 14, "the rest": 25}, "shares_of_the_highest_filled_state_percent": {"Rh 4d": 61, "O 2p": 37, "Pb 6p": 1, "the rest": 2}, "shares_of_the_lowest_empty_state_percent": {"O 2p": 40, "Rh 4d": 15, "Pb 6s": 14, "the rest": 31}}, "structure": {"cell": {"a": 5.433, "b": 9.624, "c": 5.722, "beta": 110.06}, "sites": [["Na", "4g", 0, 0.1704, 0], ["Pb", "2c", 0, 0, 0.5], ["Rh", "4h", 0, 0.3339, 0.5], ["O", "4i", 0.2811, 0, 0.3005], ["O", "8j", 0.2425, 0.181, 0.6952]], "relaxed_in": "r²SCAN", "starting_structure": "a calculated one from the Alexandria database"}, "ground_state": {"method": "r²SCAN", "program": "our DFT code", "energy_above_hull_meV_per_atom": 31, "magnetic_order": "none"}, "run_times": {"this_property": ["Our DFT code, r²SCAN single point with density of states (11 atoms, 180 k-points, 1,584-point k-mesh for the density of states): 15 s on 16 vCPUs (AMD EPYC)."]}}